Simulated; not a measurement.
{"formula": "RuAsTe", "space_group": "P2_1/c", "property": "effective masses", "method": {"name": "r²SCAN without spin–orbit coupling or phonons, as the bare bands' conductivity masses, averaged over each edge's carriers at 300 K", "program": "The DFT code and BoltzTraP2 26.3.1", "known_error": "We have no test on the edges of a gap that may lie between d levels, whose masses depend strongly on the functional."}, "notes": ["A carrier's mass is the harmonic mean over directions.", "The distance to the next band is the least at one k-point, among the states within 0.1 eV of the edge.", "Coordinates of k are in the reciprocal axes of the conventional cell.", "The remaining notes are on the crystal's structure and ground state.", "A crystal with this formula and space group has been made, but this one began from another, predicted structure, and needn't have the same arrangement of atoms."], "caution": "Some of these results are doubtful; see the notes after them.", "structure": {"cell": {"a": 6.357, "b": 6.332, "c": 6.471, "beta": 113.44}, "sites": [["Ru", "4e", 0.2361, 0.0077, 0.2115], ["As", "4e", 0.3585, 0.1365, 0.6153], ["Te", "4e", 0.1629, 0.6283, 0.3144]], "relaxed_in": "r²SCAN", "starting_structure": "a guess, made by putting other elements into a known structure and scaling its cell"}, "values": {"electron_mass_mₑ": 1.6, "electron_masses_by_direction_mₑ": {"at 5° from the normal to the bc plane": 0.82, "along b": 2.5, "at 5° from c": 3.1}, "electron_density_of_states_mass_mₑ": 1.8, "effective_density_of_conduction_states_at_300_K_per_cm3": 6.2e+19, "conduction_bottom_at": "Γ", "distance_to_the_next_conduction_band_eV": 0.54, "hole_mass_mₑ": 0.69, "hole_masses_by_direction_mₑ": {"at 2° from a": 0.4, "along b": 0.89, "at 2° from the normal to the ab plane": 1.4}, "hole_density_of_states_mass_mₑ": 0.75, "effective_density_of_valence_states_at_300_K_per_cm3": 1.6e+19, "valence_top_at": "zone-boundary point k = (0.5, 0, 0)", "distance_to_the_next_valence_band_eV": 0.56}, "ground_state": {"method": "r²SCAN", "program": "dft", "energy_above_hull_meV_per_atom": 136, "magnetic_order": "none"}, "notes_on_the_results": {"notes": ["The gap of these bands, 0.31 eV, is well under HSE06's with spin–orbit coupling, 0.73, but HSE06 can overstate the gaps of such compounds, so either may be the nearer.", "The remaining notes are on the crystal's structure and ground state.", "The crystal lies 136 meV per atom above another structure of this formula, one from the Materials Project in space group P2_1/c too but with its atoms arranged differently.", "In r²SCAN, a gap as narrow as this crystal's is often half the real one, or less."]}, "run_times": {"this_property": ["r²SCAN single point with band energies, 5 runs (12 atoms, 96 k-points): from 11 s (bands at 75 k-points) to 30 s (bands at 320 k-points) on 16 vCPUs (AMD EPYC), summing to 98 s.", "BoltzTraP2, band interpolation and Boltzmann transport (12 atoms, 4 bands, 589 irreducible k-points): 7 s on 4 vCPUs (AMD EPYC).", "Together these used 27 vCPU-minutes."]}}